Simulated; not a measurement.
{"formula": "CaPd8Cu4", "space_group": "I4/mmm", "property": "optical response and colour of a metal", "method": {"name": "r²SCAN", "program": "dft", "known_error": "In our tests on 21 metals, its reflectance near 633 nm missed the measured one by 4 percentage points in the median, but by 19 to 28 in copper, TiN and AuAl₂, and in an earlier test by 38 in VN."}, "notes": ["The spectrum is that of independent particles, without local fields or spin–orbit coupling. The free electrons' damping isn't calculated, but taken as 0.1 eV. The transitions between bands are smeared by 0.1 eV, and their lifetimes, which would smooth peaks and dips, are left out.", "A reflectance is a flat surface's at normal incidence, and the colour is that of its mirror reflection in daylight. They and ε are means over polarisations. The film is free-standing and has that mean ε, and the sunlight is AM1.5G. The sphere is far smaller than the wavelength, and a value for a range is a mean over photon energy.", "r²SCAN puts the filled d bands of Cu too high, so any transitions from them begin too low, in a true metal by some tenths of an eV.", "The lowest plasmon is taken as the first energy at which ε₁ rises through zero with an ε₂ under 2, or under 5 if that zero is sharp. The strongest peak of energy loss can lie far higher."], "structure": {"cell": {"a": 8.874, "c": 4.935}, "sites": [["Ca", "2a", 0, 0, 0], ["Pd", "8i", 0.3497, 0, 0], ["Pd", "8j", 0.2811, 0.5, 0], ["Cu", "8f", 0.25, 0.25, 0.25]], "relaxed_in": "r²SCAN", "starting_structure": "a calculated one from the Alexandria database"}, "values": {"unscreened_plasma_energy_of_free_electrons_eV": 3.8, "polarisation_of_plasmon_and_onset": "none, as they are those of the mean ε", "lowest_plasmon_eV": 7.45, "interband_onset_eV": null, "reflectance_percent": {"450 nm": 52, "550 nm": 56, "633 nm": 57, "650 nm": 57}, "permittivity_at_633_nm": {"ε1": -3.4, "ε2": 20}, "interband_ε2": {"0.5 eV": 64, "0.75 eV": 49, "1 eV": 32, "1.25 eV": 27, "1.5 eV": 24, "2 eV": 19, "3 eV": 14, "5 eV": 4.8}, "plasmonic_quality_−ε1/ε2_at_633_nm": 0.17, "colour_CIELAB": {"L*": 79, "a*": 1, "b*": 3, "C*": 3}, "sunlight_absorbed_by_an_opaque_piece_percent": 40, "daylight_through_a_10_nm_film_percent": 25, "width_of_hyperbolic_range_eV": 0.0, "absorption_of_a_small_sphere_in_water_um2_per_um3": {"400 to 700 nm": 17, "700 to 1350 nm": 5.4}, "mean_interband_ε2_from_800_to_2500_nm": 37}, "ground_state": {"method": "r²SCAN", "program": "dft", "energy_above_hull_meV_per_atom": 6, "magnetic_order": "none"}, "notes_on_the_results": {"notes": ["The free electrons' plasma energy is 3.80 eV (3.8 across c and 3.9 along c). With the transitions between bands, the lowest plasmon lies at 7.45 eV, where the mean ε₁ rises through zero and ε₂, with the free electrons' part, is 1.6. By axis, the lowest plasmons are: 7.43 eV across c and 7.58 eV (a zero at 1.41 eV is too damped) along c.", "The mean ε₂ of the transitions between bands is already over 1 at 0.3 eV, the lowest energy that is looked at, so no onset is given. A clear window, in which it stays under 1 just above the plasmon, is looked for only where the plasmon lies under 5 eV.", "At 633 nm, by axis, ε is −5.5 + 21i across c and 0.90 + 18i along c. Depending on the polarisation, it reflects 60% across c and 51% along c, a contrast of 9 points.", "The absorption of a small sphere of it in water has no strong, clear peak between 0.5 and 5 eV, but rises to 112 μm² per μm³ by 5 eV. The sphere's plasmon needs ε₁ near −3.5 and a small ε₂.", "From 1.41 eV to 2.85 eV, ε₁ is negative for one polarisation and positive for another, and that is the widest of several such stretches. But to count as hyperbolic it has to be larger in size than ε₂ in both, and no such range is 0.05 eV wide. Within that stretch it comes nearest at 2.36 eV, where ε is −4.5 + 15i across c and 1.7 + 17i along c."]}, "run_times": {"this_property": ["r²SCAN single point with independent-particle optics (13 atoms, 320 k-points, 80-point k-mesh for the optics, 222 bands, k·p interpolation between the k-points): 2.5 min on 4 vCPUs (Intel Xeon)."]}}